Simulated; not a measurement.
{"step": "Si–Si + H₂ → Si–H + H–Si", "site": "a vacancy of O", "place": "5.0 Å into the amorphous SiO₂ from interface 1, Si(001) under nitrided SiO₂", "stack": "nitrided SiO₂ on Si(001)", "series": ["the step Si–Si + H₂ → Si–H + H–Si, at the O vacancy of amorphous SiO₂ in a stack of nitrided SiO₂ on Si(001), by its depth at interface 1, Si(001) under nitrided SiO₂"], "model": "The clean cell has 262 atoms and is 12.2 × 12.2 Å in the plane. It repeats 18 Å of Si and 12 Å of amorphous SiO₂, with no vacuum. In the plane the Si has r²SCAN's lattice constant (a = 5.444 Å). The film is one small, fully bonded network of about 2.3 g/cm³, which stands in for the glass. It has six N atoms near interface 1 and three near interface 2, but its band edges and permittivity are taken as the pure oxide's. The channel's atoms with one, two and three bonds to O or N number 4, 4 and 2 at interface 1, and 4, 6 and 1 at interface 2. The cell is one of 48 networks that were annealed by switching bonds under a model of springs, with five H atoms on chosen sorts of site. The learned potential PET-MAD relaxed the lowest, and r²SCAN chose among eight for a low energy, a clean gap, a small field in the channel and a usual density. The cell was aged until 47 anneals and pushes with PET-MAD proposed nothing that r²SCAN put 0.01 eV lower. r²SCAN then relaxed its atoms and its period. A real interface has many local structures, and this is only one.", "method": "Plane-wave PAW DFT in our DFT code, with waves that fade out about a cutoff of 510 eV and end at 561, the one k-point (¼, ¼, ¼) and 0.01 eV of Gaussian smearing. A model of springs sketched routes for this step, with its possible partners and the sides from which they meet. A learned potential followed those, and proposed 2 routes. The meta-GGA r²SCAN took a single point at each one's top, and relaxed the ends of the lowest 1, with all atoms free in a fixed lattice. It ran a climbing-image nudged elastic band of five inner images on 1 of them. The screened hybrid HSE06 then relaxed that route's ends and band again. The values in the double range-separated hybrid HISS are single points on HSE06's structures. The values in r²SCAN+rVV10 and the GGA RPBE are single points on r²SCAN's structures. The periodic images of each stage's fitted dipole are removed by this study's own model of layered dielectrics. Every functional's start, top and end were solved with a search for lower electronic states. This is one step at one site of one model, and another mechanism can be lower. The energies have no vibrations, tunnelling or temperature.", "known_errors": "Against 10 measured activation energies of H₂'s reaction with dangling bonds and of the H's loss, with zero-point terms, HSE06 was 0.35 eV off on average (16% of their size). That missed our marks, but beat predicting no change between like cases. The others' mean misses were: HISS 0.36 eV (17%), r²SCAN 0.39 eV (18%). At the Si and Ge of a channel, its barriers counted from H₂ in the gas were on average 0.33 eV too low (21%), and its energies to free an H atom 0.48 eV too high (18%). Some of the measured barriers count from H₂ dissolved in the oxide, which could move that first error by 0.1 eV (6%) either way. Those are all in Si, SiGe, SiC or SiO₂, and no other material's, passivant's or step's energy was checked. In 162 cases drawn at random, a wider search from another seed found a top over 0.1 eV lower in r²SCAN for 11, by up to 1.05 eV (65% of its barrier). In 124 cases, VASP's r²SCAN barrier on the same structures differed by 0.01 eV on average (0.9%). A site alone was relaxed once from the clean stack's structure, with no search for lower forms. ", "conventions": "The reaction energy is the end's less the start's. Each is this route's own local minimum, with the reactants or the products side by side, and their lowest form can lie well under it. Atoms keep their numbers in the clean stack, but for added ones and the site's own H, which follow those, and z runs across the layers. Each near atom is given in one periodic image, so a bond may cross the cell's edge. An IAO charge is an atom's charge in our DFT code's intrinsic atomic orbitals.", "bonds_in_HSE06": {"broken": ["Si181–Si182", "H263–H264"], "formed": ["Si181–H264", "Si182–H263"]}, "barrier_eV": {"HSE06": 2.41, "HISS": 2.52, "r²SCAN": 2.36, "r²SCAN+rVV10": 2.36, "RPBE": 2.57}, "reverse_barrier_eV": {"HSE06": 2.26, "HISS": 2.53, "r²SCAN": 2.2, "r²SCAN+rVV10": 2.19, "RPBE": 1.9}, "reaction_energy_eV": {"HSE06": 0.15, "HISS": -0.01, "r²SCAN": 0.15, "r²SCAN+rVV10": 0.17, "RPBE": 0.67}, "eV over the neutral site alone and H₂ in the gas": {"start": {"HSE06": 0.01, "HISS": 0.0, "r²SCAN": -0.04, "r²SCAN+rVV10": -0.12, "RPBE": 0.09}, "top": {"HSE06": 2.42, "HISS": 2.51, "r²SCAN": 2.32, "r²SCAN+rVV10": 2.23, "RPBE": 2.66}, "end": {"HSE06": 0.16, "HISS": -0.01, "r²SCAN": 0.12, "r²SCAN+rVV10": 0.05, "RPBE": 0.77}}, "agreement_of_the_functionals": {"spread_of_the_barrier": "0.21 eV, or 9% of HSE06's barrier", "all_give_the_reaction_energy_one_sign": false}, "paths": {"HSE06": {"distance_along_it_angstrom": [0.0, 0.67, 2.79, 4.0, 5.72, 7.0, 8.25], "uncorrected_energy_eV": [0.0, 0.0, 0.08, 0.17, 2.41, 0.54, 0.15], "lengths_angstrom": {"Si181–Si182": [2.39, 2.39, 2.4, 2.41, 2.72, 3.17, 3.2], "Si181–H264": [3.9, 3.75, 3.13, 2.73, 1.84, 1.43, 1.44], "Si182–H263": [3.86, 3.77, 3.16, 2.8, 1.69, 1.47, 1.47], "H263–H264": [0.74, 0.74, 0.74, 0.74, 1.1, 1.83, 2.06]}}, "r²SCAN": {"distance_along_it_angstrom": [0.0, 1.38, 2.74, 4.34, 6.14, 7.39, 8.82], "uncorrected_energy_eV": [0.0, 0.02, 0.06, 0.12, 2.36, 0.62, 0.15], "lengths_angstrom": {"Si181–Si182": [2.39, 2.39, 2.39, 2.4, 2.71, 3.19, 3.21], "Si181–H264": [3.86, 4.03, 3.2, 2.83, 1.85, 1.43, 1.44], "Si182–H263": [3.93, 3.57, 3.33, 2.78, 1.7, 1.48, 1.47], "H263–H264": [0.74, 0.74, 0.74, 0.74, 1.12, 1.81, 2.06]}}}, "hydrogen's_vibrations_in_r²SCAN": {"moving_atoms_with_all_others_held": ["H263", "H264"], "harmonic_modes_per_cm": {"start": [43, 137, 177, 189, 222, 4406], "top": ["1201i", 708, 1058, 1133, 1554, 2000], "end": [732, 773, 923, 1160, 2259, 2474], "H₂ in the gas": [4437]}, "zero_point_energy_to_add_eV": {"barrier": {"H": 0.079, "D": 0.056}, "top_over_H₂_in_the_gas": {"H": 0.13, "D": 0.09}, "reverse_barrier": {"H": -0.116, "D": -0.082}, "reaction_energy": {"H": 0.195, "D": 0.138}}}, "rates": {"about": "Estimates as (kT/h) exp(−barrier/kT), with any zero-point term above, and with no entropy or tunnelling. They are for atoms that already lie as at that end, so the supply of a reactant isn't in them. A barrier under 0.15 eV has none, nor has a path with no top between its ends, or an end that is held or that lies over a dip. The isotope ratio is from the harmonic partition functions of the modes above. An error of 0.1 eV is a factor of 18 at 125 °C, and of 6 at 400 °C.", "forward at 125 °C": {"log10_per_second": {"HSE06": -18.6, "HISS": -20.0, "r²SCAN": -18.0, "r²SCAN+rVV10": -18.0, "RPBE": -20.6}, "spread_in_decades": 2.6, "rate_over_that_with_D_for_every_moving_H": 1.6}, "forward at 400 °C": {"log10_per_second": {"HSE06": -5.5, "HISS": -6.3, "r²SCAN": -5.1, "r²SCAN+rVV10": -5.1, "RPBE": -6.7}, "spread_in_decades": 1.6, "rate_over_that_with_D_for_every_moving_H": 1.8}, "reverse at 125 °C": {"log10_per_second": {"HSE06": -14.2, "HISS": -17.6, "r²SCAN": -13.5, "r²SCAN+rVV10": -13.3, "RPBE": -9.7}, "spread_in_decades": 7.9, "rate_over_that_with_D_for_every_moving_H": 2.9}, "reverse at 400 °C": {"log10_per_second": {"HSE06": -2.9, "HISS": -4.9, "r²SCAN": -2.5, "r²SCAN+rVV10": -2.4, "RPBE": -0.2}, "spread_in_decades": 4.7, "rate_over_that_with_D_for_every_moving_H": 2.0}}, "electrons_in_HSE06": {"gap of Si, eV": 1.13, "start": {"iao_charges": {"H263": 0.0, "H264": 0.01, "Si181": 1.28, "Si182": 1.41}}, "top": {"iao_charges": {"H263": -0.17, "H264": 0.04, "Si181": 1.28, "Si182": 1.53}, "localised orbitals over the valence edge of Si": [{"eV": -1.3, "spin": "both", "filling": 1.0, "largest_shares": {"H263": 0.2, "Si181": 0.12, "H264": 0.11, "O227": 0.05}}]}, "end": {"iao_charges": {"H263": -0.18, "H264": -0.19, "Si181": 1.51, "Si182": 1.54}}}, "ends_in_HSE06": {"start": [{"atom": "H263", "bonds_angstrom": {"H264": 0.744}}, {"atom": "H264", "bonds_angstrom": {"H263": 0.744}}, {"atom": "Si181", "bonds_angstrom": {"O215": 1.628, "O241": 1.665, "N139": 1.787, "Si182": 2.391}, "bond_angles_degrees": [95.4, 102.5, 108.0, 115.3, 118.1, 118.2]}, {"atom": "Si182", "bonds_angstrom": {"O211": 1.618, "O260": 1.636, "O227": 1.64, "Si181": 2.391}, "bond_angles_degrees": [92.5, 106.6, 108.8, 110.0, 112.1, 125.5]}], "end": [{"atom": "H263", "bonds_angstrom": {"Si182": 1.467}}, {"atom": "H264", "bonds_angstrom": {"Si181": 1.438}}, {"atom": "Si181", "bonds_angstrom": {"H264": 1.438, "O215": 1.628, "O241": 1.64, "N139": 1.768}, "bond_angles_degrees": [100.4, 106.2, 106.9, 110.0, 110.9, 122.1]}, {"atom": "Si182", "bonds_angstrom": {"H263": 1.467, "O260": 1.611, "O211": 1.626, "O227": 1.635}, "bond_angles_degrees": [101.7, 107.6, 108.4, 109.4, 114.2, 115.1]}]}, "near_atoms_in_HSE06_angstrom": {"start": {"H264": [2.45, -1.61, -1.01], "H263": [2.47, -1.61, -0.27], "Si182": [0.23, 1.54, -0.2], "Si181": [-1.15, -0.12, -1.23], "O215": [-0.54, -1.62, -1.43], "O211": [-0.38, 2.05, 1.21], "O260": [1.85, 1.43, 0.01], "O227": [-0.08, 2.64, -1.38], "O241": [-2.59, -0.42, -0.46], "O261": [-1.72, 0.39, 2.7], "N139": [-1.2, 0.67, -2.83], "Si183": [-1.75, 1.87, 2.04], "Si184": [-0.23, 2.17, -2.94], "O253": [-2.98, 2.11, 1.01], "Si185": [-0.44, -3.03, -2.14], "Si166": [3.01, 1.84, 1.06], "O231": [-2.7, -2.62, 1.01], "Si153": [-3.56, -1.41, 0.42], "O246": [1.28, 1.71, -3.38], "O245": [3.41, 0.57, 1.96], "O233": [-3.33, 2.26, -1.61], "O210": [0.78, -3.08, -3.2], "Si159": [-3.66, 2.97, -0.19], "Si174": [-2.21, 0.07, -4.11], "O222": [1.93, -4.59, 1.0], "O228": [-2.42, -1.51, -4.38], "O218": [-3.69, 0.65, -3.74], "O221": [5.43, -0.98, 0.58], "O186": [5.14, -2.94, -1.3], "O192": [3.58, -3.78, -3.18]}, "top, those over 0.1 Å from the start": {"H264": [0.0, 0.0, 0.0], "H263": [0.77, 0.1, 0.78], "Si182": [0.4, 1.53, -0.05], "Si181": [-1.3, -0.17, -1.3], "O215": [-0.66, -1.67, -1.48], "O211": [-0.34, 2.16, 1.24], "O260": [2.02, 1.77, -0.1], "O227": [-0.1, 2.44, -1.33], "O241": [-2.76, -0.47, -0.58], "Si166": [3.13, 1.96, 1.06]}, "end, those over 0.1 Å from the start": {"H264": [-1.18, 0.52, -0.26], "H263": [0.86, 0.26, -0.37], "Si182": [0.61, 1.68, -0.11], "Si181": [-1.58, -0.27, -1.39], "O215": [-0.7, -1.63, -1.47], "O211": [-0.2, 2.01, 1.26], "O260": [2.11, 2.25, 0.06], "O227": [-0.13, 2.46, -1.35], "O241": [-3.09, -0.72, -0.91], "N139": [-1.3, 0.61, -2.9], "Si183": [-1.64, 1.85, 1.99], "Si184": [-0.28, 2.08, -2.93], "O253": [-2.81, 1.97, 0.87], "Si166": [3.25, 2.13, 1.17], "O231": [-2.69, -2.66, 0.87], "Si153": [-3.76, -1.63, 0.26], "O245": [3.45, 0.7, 1.92], "O233": [-3.28, 2.24, -1.71], "Si159": [-3.5, 2.91, -0.25], "Si174": [-2.29, 0.06, -4.21], "O222": [1.95, -4.49, 0.89], "O228": [-2.49, -1.53, -4.45], "O218": [-3.76, 0.67, -3.85], "O186": [4.85, -2.95, -1.25], "O192": [3.47, -3.86, -3.2]}}, "run_times": ["r²SCAN relaxation in our DFT code (262 atoms): 54 s on 16 vCPUs (AMD EPYC).", "r²SCAN single point with a search for lower states in our DFT code, 5 runs (261 to 263 atoms): 115 to 340 s each on 16 vCPUs (AMD EPYC, Intel Xeon).", "sketches of the reaction's routes from a model of springs: 3 s on 2 vCPUs (Intel Xeon).", "searches for saddles and their ends with a learned potential, and not DFT (263 atoms): 23 s on one shared H100.", "r²SCAN single point in our DFT code, 2 runs (263 atoms): 60 to 64 s each on 16 vCPUs (AMD EPYC, Intel Xeon).", "r²SCAN relaxation of a reaction's end in our DFT code, 3 runs (261 to 263 atoms): 247 to 345 s each on 16 vCPUs (AMD EPYC 9755, Intel Xeon, Intel Xeon 6975P-C).", "r²SCAN elastic band in our DFT code (263 atoms): 2,289 s on 16 vCPUs (Intel Xeon).", "HSE06 relaxation in our DFT code (262 atoms): 19 s on one H200.", "HSE06 single point with a search for lower states in our DFT code (262 atoms): 33 s on one H200.", "HSE06 relaxation of a reaction's end in our DFT code, 2 runs (263 atoms): 443 to 715 s each on 16 vCPUs (Intel Xeon).", "HSE06 elastic band in our DFT code (263 atoms): 5,070 s on 32 vCPUs (Intel Xeon).", "HSE06 single point with a search for lower states in our DFT code, 4 runs (261 to 263 atoms): 34 to 35 s each on one H100.", "HSE06 relaxation of a reaction's end in our DFT code (261 atoms): 15 s on one H100.", "HISS single point with a search for lower states in our DFT code, 4 runs (261 to 263 atoms): 49 to 97 s each on one H100.", "HISS single point with a search for lower states in our DFT code (262 atoms): 62 s on one H200.", "RPBE single point with a search for lower states in our DFT code, 5 runs (261 to 263 atoms): 96 to 282 s each on 16 vCPUs (AMD EPYC, Intel Xeon).", "r²SCAN+rVV10 single point with a search for lower states in our DFT code, 5 runs (261 to 263 atoms): 92 to 266 s each on 16 vCPUs (AMD EPYC, Intel Xeon).", "r²SCAN displacements of hydrogen in our DFT code, 3 runs (263 atoms): 416 to 666 s each on 16 vCPUs (Intel Xeon)."]}